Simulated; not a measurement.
{"series": "Ions by the loss of Br from MClBr, in the gas", "what_changes": "the central atom, M", "about": "These values are gathered from the members' own records, and the series may have further members that aren't given here. A pair of members is compared in the methods that have both. The methods disagree on it if two put it in opposite orders, each by more than any stated margin, and it's otherwise too close to tell if one is within that margin. Signs are counted likewise. A percentage is null where the mean size is within the margin. Agreement between methods doesn't show that they're right.", "quantities": [{"quantity": "the threshold at 0 K of dissociative attachment, with the electron on what is lost, in eV", "methods_and_checks": ["A threshold is the least energy that an electron has to bring for the parts at rest, with no barrier or resonance calculated, and a negative one means that the step gives out energy. Single points in PySCF, in a triple-zeta basis with diffuse functions (quadruple zeta for CCSD(T)), on ωB97X-D3(BJ) structures, with a shared spin–orbit shift and, unless the value is vertical, zero-point energy. A member may never have been made. Each ion has the lowest form that any start reached. Other isomers weren't searched for, and may lie lower. Thresholds of attachment aren't checked against measurements."], "members": [{"member": "e⁻ + MgClBr → MgCl + Br⁻", "ωB97M-V": 0.88, "PBE0-D3(BJ)": 0.75, "r²SCAN-D4": 0.76, "B2GP-PLYP-D3(BJ)": 0.82, "CCSD(T)": 0.85}, {"member": "e⁻ + TiClBr → TiCl + Br⁻", "ωB97M-V": 1.06, "PBE0-D3(BJ)": 1.04, "r²SCAN-D4": 1.04, "B2GP-PLYP-D3(BJ)": 1.2, "CCSD(T)": 1.23}, {"member": "e⁻ + ZrClBr → ZrCl + Br⁻", "note": "The doublet of ZrCl lies too close to its quartet to be sure of its spin.", "ωB97M-V": 1.39, "PBE0-D3(BJ)": 1.36, "r²SCAN-D4": 1.33, "B2GP-PLYP-D3(BJ)": 1.59, "CCSD(T)": 1.52}, {"member": "e⁻ + HfClBr → HfCl + Br⁻", "note": "In ωB97M-V, HfClBr is a mixture of spins (⟨S²⟩ is 0.17, against 0.00 for a pure singlet), and no energy is corrected for that. In the reference determinant of B2GP-PLYP-D3(BJ), HfCl is a mixture of spins (⟨S²⟩ is 0.90, against 0.75 for a pure doublet), which makes B2GP-PLYP-D3(BJ) less sure.", "ωB97M-V": 1.26, "PBE0-D3(BJ)": 1.32, "r²SCAN-D4": 1.41, "B2GP-PLYP-D3(BJ)": 1.37, "CCSD(T)": 1.2}, {"member": "e⁻ + TaClBr → TaCl + Br⁻", "note": "The methods disagree on the spin of TaClBr: the doublet is lower in ωB97M-V, by up to 0.02 eV. The relaxed TaClBr is taken as the quartet in every method. The methods disagree on the spin of TaCl: the quintet is lower in PBE0-D3(BJ) and r²SCAN-D4, by up to 0.22 eV. The relaxed TaCl is taken as the triplet in every method. Its own record has more doubts.", "ωB97M-V": 0.93, "PBE0-D3(BJ)": 1.36, "r²SCAN-D4": 1.47, "B2GP-PLYP-D3(BJ)": 1.28, "CCSD(T)": 1.07}, {"member": "e⁻ + MoClBr → MoCl + Br⁻", "ωB97M-V": 0.03, "PBE0-D3(BJ)": 0.06, "r²SCAN-D4": 0.06, "B2GP-PLYP-D3(BJ)": 0.16, "CCSD(T)": 0.05}, {"member": "e⁻ + WClBr → WCl + Br⁻", "note": "The triplet of WClBr lies too close to its quintet to be sure of its spin.", "ωB97M-V": 0.62, "PBE0-D3(BJ)": 0.63, "r²SCAN-D4": 0.62, "B2GP-PLYP-D3(BJ)": 0.78, "CCSD(T)": 0.6}, {"member": "e⁻ + RuClBr → RuCl + Br⁻", "ωB97M-V": -0.06, "PBE0-D3(BJ)": 0.2, "r²SCAN-D4": 0.37, "B2GP-PLYP-D3(BJ)": 0.15, "CCSD(T)": 0.23}, {"member": "e⁻ + CoClBr → CoCl + Br⁻", "note": "In the reference determinant of CCSD(T), CoCl is a mixture of spins (⟨S²⟩ is 2.62, against 2.00 for a pure triplet), which makes CCSD(T) and B2GP-PLYP-D3(BJ) less sure. In B2GP-PLYP-D3(BJ), CoCl slid away from the electronic state that it started in.", "ωB97M-V": 0.27, "PBE0-D3(BJ)": 0.44, "r²SCAN-D4": 0.47, "B2GP-PLYP-D3(BJ)": 0.8, "CCSD(T)": 0.58}, {"member": "e⁻ + RhClBr → RhCl + Br⁻", "ωB97M-V": -0.78, "PBE0-D3(BJ)": -0.54, "r²SCAN-D4": -0.34, "B2GP-PLYP-D3(BJ)": -0.74, "CCSD(T)": -0.62}, {"member": "e⁻ + IrClBr → IrCl + Br⁻", "ωB97M-V": 0.08, "PBE0-D3(BJ)": 0.26, "r²SCAN-D4": 0.36, "B2GP-PLYP-D3(BJ)": 0.19, "CCSD(T)": 0.19}, {"member": "e⁻ + NiClBr → NiCl + Br⁻", "note": "In the reference determinant of B2GP-PLYP-D3(BJ), NiCl is a mixture of spins (⟨S²⟩ is 1.59, against 0.75 for a pure doublet), which makes B2GP-PLYP-D3(BJ) less sure. In ωB97M-V and B2GP-PLYP-D3(BJ), NiCl slid away from the electronic state that it started in.", "ωB97M-V": -0.13, "PBE0-D3(BJ)": 0.11, "r²SCAN-D4": 0.44, "B2GP-PLYP-D3(BJ)": 0.5, "CCSD(T)": 0.09}, {"member": "e⁻ + CuClBr → CuCl + Br⁻", "note": "The double hybrid lies 0.64 eV outside the other functionals' range for this value. Either side may be wrong, as where one determinant describes a species badly.", "ωB97M-V": -1.24, "PBE0-D3(BJ)": -0.93, "r²SCAN-D4": -0.54, "B2GP-PLYP-D3(BJ)": -1.88, "CCSD(T)": -1.26}, {"member": "e⁻ + ZnClBr → ZnCl + Br⁻", "ωB97M-V": 0.57, "PBE0-D3(BJ)": 0.55, "r²SCAN-D4": 0.53, "B2GP-PLYP-D3(BJ)": 0.57, "CCSD(T)": 0.68}, {"member": "e⁻ + BClBr → BCl + Br⁻", "ωB97M-V": -0.71, "PBE0-D3(BJ)": -0.25, "r²SCAN-D4": -0.17, "B2GP-PLYP-D3(BJ)": -0.48, "CCSD(T)": -0.75}, {"member": "e⁻ + AlClBr → AlCl + Br⁻", "ωB97M-V": -1.13, "PBE0-D3(BJ)": -0.79, "r²SCAN-D4": -0.63, "B2GP-PLYP-D3(BJ)": -0.89, "CCSD(T)": -0.99}, {"member": "e⁻ + GaClBr → GaCl + Br⁻", "ωB97M-V": -1.87, "PBE0-D3(BJ)": -1.65, "r²SCAN-D4": -1.59, "B2GP-PLYP-D3(BJ)": -1.73, "CCSD(T)": -1.85}, {"member": "e⁻ + InClBr → InCl + Br⁻", "ωB97M-V": -1.91, "PBE0-D3(BJ)": -1.78, "r²SCAN-D4": -1.72, "B2GP-PLYP-D3(BJ)": -1.9, "CCSD(T)": -1.97}, {"member": "e⁻ + CClBr → CCl + Br⁻", "ωB97M-V": -0.67, "PBE0-D3(BJ)": -0.58, "r²SCAN-D4": -0.62, "B2GP-PLYP-D3(BJ)": -0.7, "CCSD(T)": -0.68}, {"member": "e⁻ + SiClBr → SiCl + Br⁻", "ωB97M-V": 0.52, "PBE0-D3(BJ)": 0.47, "r²SCAN-D4": 0.45, "B2GP-PLYP-D3(BJ)": 0.46, "CCSD(T)": 0.42}, {"member": "e⁻ + GeClBr → GeCl + Br⁻", "ωB97M-V": 0.15, "PBE0-D3(BJ)": 0.24, "r²SCAN-D4": 0.23, "B2GP-PLYP-D3(BJ)": 0.23, "CCSD(T)": 0.15}, {"member": "e⁻ + SnClBr → SnCl + Br⁻", "ωB97M-V": 0.04, "PBE0-D3(BJ)": 0.13, "r²SCAN-D4": 0.13, "B2GP-PLYP-D3(BJ)": 0.16, "CCSD(T)": 0.07}, {"member": "e⁻ + NClBr → NCl + Br⁻", "ωB97M-V": -1.87, "PBE0-D3(BJ)": -1.77, "r²SCAN-D4": -1.81, "B2GP-PLYP-D3(BJ)": -1.87, "CCSD(T)": -1.86}, {"member": "e⁻ + AsClBr → AsCl + Br⁻", "ωB97M-V": -0.69, "PBE0-D3(BJ)": -0.57, "r²SCAN-D4": -0.59, "B2GP-PLYP-D3(BJ)": -0.65, "CCSD(T)": -0.75}, {"member": "e⁻ + SbClBr → SbCl + Br⁻", "ωB97M-V": -0.62, "PBE0-D3(BJ)": -0.51, "r²SCAN-D4": -0.55, "B2GP-PLYP-D3(BJ)": -0.56, "CCSD(T)": -0.66}], "agreement": {"margin": 0.05, "all methods": {"on_each_member's_sign": {"agree": 21, "disagree": 2, "too_close_to_tell": 2}, "on_each_pair's_order": {"agree": 250, "disagree": 26, "too_close_to_tell": 24}}, "PBE0-D3(BJ) against ωB97M-V": {"on_each_member's_sign": {"agree": 21, "disagree": 2, "too_close_to_tell": 2}, "on_each_pair's_order": {"agree": 272, "disagree": 4, "too_close_to_tell": 24}, "mean_difference": 0.137, "mean_absolute_difference_as_percent_of_the_mean_size": 20.2, "mean_absolute_difference_in_changes_between_members_as_percent_of_their_mean_size": 15.2}, "r²SCAN-D4 against ωB97M-V": {"on_each_member's_sign": {"agree": 21, "disagree": 2, "too_close_to_tell": 2}, "on_each_pair's_order": {"agree": 259, "disagree": 19, "too_close_to_tell": 22}, "mean_difference": 0.2, "mean_absolute_difference_as_percent_of_the_mean_size": 28.8, "mean_absolute_difference_in_changes_between_members_as_percent_of_their_mean_size": 23.9}, "B2GP-PLYP-D3(BJ) against ωB97M-V": {"on_each_member's_sign": {"agree": 21, "disagree": 2, "too_close_to_tell": 2}, "on_each_pair's_order": {"agree": 266, "disagree": 10, "too_close_to_tell": 24}, "mean_difference": 0.11, "mean_absolute_difference_as_percent_of_the_mean_size": 22.2, "mean_absolute_difference_in_changes_between_members_as_percent_of_their_mean_size": 20.1}, "CCSD(T) against ωB97M-V": {"on_each_member's_sign": {"agree": 21, "disagree": 2, "too_close_to_tell": 2}, "on_each_pair's_order": {"agree": 273, "disagree": 7, "too_close_to_tell": 20}, "mean_difference": 0.0568, "mean_absolute_difference_as_percent_of_the_mean_size": 11.8, "mean_absolute_difference_in_changes_between_members_as_percent_of_their_mean_size": 11.4}}}, {"quantity": "the threshold at 0 K of dissociative ionisation, in eV", "methods_and_checks": ["A threshold is the least energy that an electron has to bring for the parts at rest, with no barrier or resonance calculated, and a negative one means that the step gives out energy. Single points in PySCF, in a triple-zeta basis with diffuse functions (quadruple zeta for CCSD(T)), on ωB97X-D3(BJ) structures, with a shared spin–orbit shift and, unless the value is vertical, zero-point energy. A member may never have been made. Each ion has the lowest form that any start reached. Other isomers weren't searched for, and may lie lower. The check that follows covers only the members that are marked as within it. On 16 measured thresholds of dissociative ionisation (of halomethanes, three hydrides and three carbonyls), ωB97M-V is off by a mean of 0.25 eV (2.1%), which passes the limit of 3% that was set beforehand, as do its trends."], "members": [{"member": "e⁻ + MgClBr → MgCl⁺ + Br + 2 e⁻", "ωB97M-V": 11.73, "PBE0-D3(BJ)": 11.84, "r²SCAN-D4": 11.88, "B2GP-PLYP-D3(BJ)": 11.81, "CCSD(T)": 11.81}, {"member": "e⁻ + TiClBr → TiCl⁺ + Br + 2 e⁻", "ωB97M-V": 11.2, "PBE0-D3(BJ)": 11.36, "r²SCAN-D4": 11.54, "B2GP-PLYP-D3(BJ)": 11.4, "CCSD(T)": 11.5}, {"member": "e⁻ + ZrClBr → ZrCl⁺ + Br + 2 e⁻", "ωB97M-V": 11.14, "PBE0-D3(BJ)": 11.25, "r²SCAN-D4": 11.32, "B2GP-PLYP-D3(BJ)": 11.29, "CCSD(T)": 11.26}, {"member": "e⁻ + HfClBr → HfCl⁺ + Br + 2 e⁻", "note": "In ωB97M-V, HfClBr is a mixture of spins (⟨S²⟩ is 0.17, against 0.00 for a pure singlet), and no energy is corrected for that. In ωB97M-V, HfCl⁺ is a mixture of spins (⟨S²⟩ is 0.39, against 0.00 for a pure singlet), and no energy is corrected for that.", "ωB97M-V": 11.47, "PBE0-D3(BJ)": 11.51, "r²SCAN-D4": 11.57, "B2GP-PLYP-D3(BJ)": 11.57, "CCSD(T)": 11.53}, {"member": "e⁻ + TaClBr → TaCl⁺ + Br + 2 e⁻", "note": "The methods disagree on the spin of TaClBr: the doublet is lower in ωB97M-V, by up to 0.02 eV. The relaxed TaClBr is taken as the quartet in every method.", "ωB97M-V": 11.77, "PBE0-D3(BJ)": 11.89, "r²SCAN-D4": 11.96, "B2GP-PLYP-D3(BJ)": 11.94, "CCSD(T)": 11.88}, {"member": "e⁻ + MoClBr → MoCl⁺ + Br + 2 e⁻", "ωB97M-V": 11.25, "PBE0-D3(BJ)": 11.46, "r²SCAN-D4": 11.7, "B2GP-PLYP-D3(BJ)": 11.43, "CCSD(T)": 11.46}, {"member": "e⁻ + WClBr → WCl⁺ + Br + 2 e⁻", "note": "The triplet of WClBr lies too close to its quintet to be sure of its spin.", "ωB97M-V": 11.76, "PBE0-D3(BJ)": 11.86, "r²SCAN-D4": 11.93, "B2GP-PLYP-D3(BJ)": 11.85, "CCSD(T)": 11.77}, {"member": "e⁻ + RuClBr → RuCl⁺ + Br + 2 e⁻", "ωB97M-V": 11.48, "PBE0-D3(BJ)": 11.61, "r²SCAN-D4": 11.75, "B2GP-PLYP-D3(BJ)": 11.56, "CCSD(T)": 11.61}, {"member": "e⁻ + CoClBr → CoCl⁺ + Br + 2 e⁻", "ωB97M-V": 12.25, "PBE0-D3(BJ)": 12.29, "r²SCAN-D4": 12.49, "B2GP-PLYP-D3(BJ)": 12.29, "CCSD(T)": 12.38}, {"member": "e⁻ + RhClBr → RhCl⁺ + Br + 2 e⁻", "ωB97M-V": 11.47, "PBE0-D3(BJ)": 11.64, "r²SCAN-D4": 11.77, "B2GP-PLYP-D3(BJ)": 11.54, "CCSD(T)": 11.59}, {"member": "e⁻ + IrClBr → IrCl⁺ + Br + 2 e⁻", "note": "The spin–orbit shift, which is only rough for a transition metal's ions, is 0.38 eV for this value.", "ωB97M-V": 12.34, "PBE0-D3(BJ)": 12.49, "r²SCAN-D4": 12.74, "B2GP-PLYP-D3(BJ)": 12.51, "CCSD(T)": 12.48}, {"member": "e⁻ + NiClBr → NiCl⁺ + Br + 2 e⁻", "ωB97M-V": 12.31, "PBE0-D3(BJ)": 12.42, "r²SCAN-D4": 12.58, "B2GP-PLYP-D3(BJ)": 12.43, "CCSD(T)": 12.52}, {"member": "e⁻ + CuClBr → CuCl⁺ + Br + 2 e⁻", "ωB97M-V": 12.03, "PBE0-D3(BJ)": 12.28, "r²SCAN-D4": 12.62, "B2GP-PLYP-D3(BJ)": 11.48, "CCSD(T)": 12.14}, {"member": "e⁻ + ZnClBr → ZnCl⁺ + Br + 2 e⁻", "ωB97M-V": 12.68, "PBE0-D3(BJ)": 12.79, "r²SCAN-D4": 12.99, "B2GP-PLYP-D3(BJ)": 12.72, "CCSD(T)": 12.8}, {"member": "e⁻ + BClBr → BCl⁺ + Br + 2 e⁻", "ωB97M-V": 12.45, "PBE0-D3(BJ)": 12.72, "r²SCAN-D4": 12.7, "B2GP-PLYP-D3(BJ)": 12.5, "CCSD(T)": 12.51}, {"member": "e⁻ + AlClBr → AlCl⁺ + Br + 2 e⁻", "ωB97M-V": 11.39, "PBE0-D3(BJ)": 11.61, "r²SCAN-D4": 11.67, "B2GP-PLYP-D3(BJ)": 11.48, "CCSD(T)": 11.52}, {"member": "e⁻ + GaClBr → GaCl⁺ + Br + 2 e⁻", "ωB97M-V": 11.29, "PBE0-D3(BJ)": 11.42, "r²SCAN-D4": 11.58, "B2GP-PLYP-D3(BJ)": 11.35, "CCSD(T)": 11.35}, {"member": "e⁻ + CClBr → CCl⁺ + Br + 2 e⁻", "note": "It's within the check.", "ωB97M-V": 11.35, "PBE0-D3(BJ)": 11.75, "r²SCAN-D4": 11.81, "B2GP-PLYP-D3(BJ)": 11.43, "CCSD(T)": 11.37}, {"member": "e⁻ + SiClBr → SiCl⁺ + Br + 2 e⁻", "ωB97M-V": 10.87, "PBE0-D3(BJ)": 11.18, "r²SCAN-D4": 11.26, "B2GP-PLYP-D3(BJ)": 10.97, "CCSD(T)": 10.98}, {"member": "e⁻ + GeClBr → GeCl⁺ + Br + 2 e⁻", "ωB97M-V": 10.69, "PBE0-D3(BJ)": 10.92, "r²SCAN-D4": 11.04, "B2GP-PLYP-D3(BJ)": 10.81, "CCSD(T)": 10.78}, {"member": "e⁻ + SnClBr → SnCl⁺ + Br + 2 e⁻", "ωB97M-V": 10.43, "PBE0-D3(BJ)": 10.59, "r²SCAN-D4": 10.69, "B2GP-PLYP-D3(BJ)": 10.52, "CCSD(T)": 10.49}, {"member": "e⁻ + NClBr → NCl⁺ + Br + 2 e⁻", "ωB97M-V": 12.18, "PBE0-D3(BJ)": 12.49, "r²SCAN-D4": 12.55, "B2GP-PLYP-D3(BJ)": 12.22, "CCSD(T)": 12.17}, {"member": "e⁻ + AsClBr → AsCl⁺ + Br + 2 e⁻", "ωB97M-V": 11.41, "PBE0-D3(BJ)": 11.69, "r²SCAN-D4": 11.78, "B2GP-PLYP-D3(BJ)": 11.5, "CCSD(T)": 11.46}, {"member": "e⁻ + SbClBr → SbCl⁺ + Br + 2 e⁻", "ωB97M-V": 10.97, "PBE0-D3(BJ)": 11.17, "r²SCAN-D4": 11.25, "B2GP-PLYP-D3(BJ)": 11.02, "CCSD(T)": 10.98}], "agreement": {"margin": 0.05, "all methods": {"on_each_member's_sign": {"agree": 24, "disagree": 0}, "on_each_pair's_order": {"agree": 224, "disagree": 23, "too_close_to_tell": 29}}, "PBE0-D3(BJ) against ωB97M-V": {"on_each_member's_sign": {"agree": 24, "disagree": 0}, "on_each_pair's_order": {"agree": 249, "disagree": 9, "too_close_to_tell": 18}, "mean_difference": 0.18, "mean_absolute_difference_as_percent_of_the_mean_size": 1.6, "mean_absolute_difference_in_changes_between_members_as_percent_of_their_mean_size": 15.1}, "r²SCAN-D4 against ωB97M-V": {"on_each_member's_sign": {"agree": 24, "disagree": 0}, "on_each_pair's_order": {"agree": 244, "disagree": 8, "too_close_to_tell": 24}, "mean_difference": 0.302, "mean_absolute_difference_as_percent_of_the_mean_size": 2.6, "mean_absolute_difference_in_changes_between_members_as_percent_of_their_mean_size": 18.5}, "B2GP-PLYP-D3(BJ) against ωB97M-V": {"on_each_member's_sign": {"agree": 24, "disagree": 0}, "on_each_pair's_order": {"agree": 248, "disagree": 6, "too_close_to_tell": 22}, "mean_difference": 0.0713, "mean_absolute_difference_as_percent_of_the_mean_size": 1.0, "mean_absolute_difference_in_changes_between_members_as_percent_of_their_mean_size": 15.2}, "CCSD(T) against ωB97M-V": {"on_each_member's_sign": {"agree": 24, "disagree": 0}, "on_each_pair's_order": {"agree": 252, "disagree": 3, "too_close_to_tell": 21}, "mean_difference": 0.101, "mean_absolute_difference_as_percent_of_the_mean_size": 0.9, "mean_absolute_difference_in_changes_between_members_as_percent_of_their_mean_size": 11.4}}}, {"quantity": "the threshold at 0 K of dissociative attachment, with the electron on what remains, in eV", "methods_and_checks": ["A threshold is the least energy that an electron has to bring for the parts at rest, with no barrier or resonance calculated, and a negative one means that the step gives out energy. Single points in PySCF, in a triple-zeta basis with diffuse functions (quadruple zeta for CCSD(T)), on ωB97X-D3(BJ) structures, with a shared spin–orbit shift and, unless the value is vertical, zero-point energy. A member may never have been made. Each ion has the lowest form that any start reached. Other isomers weren't searched for, and may lie lower. Thresholds of attachment aren't checked against measurements."], "members": [{"member": "e⁻ + MgClBr → MgCl⁻ + Br", "ωB97M-V": 2.48, "PBE0-D3(BJ)": 2.5, "r²SCAN-D4": 2.71, "B2GP-PLYP-D3(BJ)": 2.57, "CCSD(T)": 2.53}, {"member": "e⁻ + TiClBr → TiCl⁻ + Br", "ωB97M-V": 3.13, "PBE0-D3(BJ)": 3.33, "r²SCAN-D4": 3.48, "B2GP-PLYP-D3(BJ)": 3.31, "CCSD(T)": 3.21}, {"member": "e⁻ + ZrClBr → ZrCl⁻ + Br", "note": "In the reference determinant of B2GP-PLYP-D3(BJ), ZrCl⁻ is a mixture of spins (⟨S²⟩ is 2.22, against 2.00 for a pure triplet), which makes B2GP-PLYP-D3(BJ) less sure.", "ωB97M-V": 3.49, "PBE0-D3(BJ)": 3.68, "r²SCAN-D4": 3.75, "B2GP-PLYP-D3(BJ)": 3.75, "CCSD(T)": 3.49}, {"member": "e⁻ + HfClBr → HfCl⁻ + Br", "note": "In ωB97M-V, HfClBr is a mixture of spins (⟨S²⟩ is 0.17, against 0.00 for a pure singlet), and no energy is corrected for that.", "ωB97M-V": 4.16, "PBE0-D3(BJ)": 4.08, "r²SCAN-D4": 4.14, "B2GP-PLYP-D3(BJ)": 4.24, "CCSD(T)": 4.08}, {"member": "e⁻ + TaClBr → TaCl⁻ + Br", "note": "The methods disagree on the spin of TaClBr: the doublet is lower in ωB97M-V, by up to 0.02 eV. The relaxed TaClBr is taken as the quartet in every method. The spin–orbit shift, which is only rough for a transition metal's ions, is 0.50 eV for this value.", "ωB97M-V": 3.03, "PBE0-D3(BJ)": 3.39, "r²SCAN-D4": 3.53, "B2GP-PLYP-D3(BJ)": 3.36, "CCSD(T)": 3.18}, {"member": "e⁻ + MoClBr → MoCl⁻ + Br", "note": "The quintet of MoCl⁻ lies too close to its septet to be sure of its spin.", "ωB97M-V": 2.14, "PBE0-D3(BJ)": 2.18, "r²SCAN-D4": 2.21, "B2GP-PLYP-D3(BJ)": 2.32, "CCSD(T)": 2.09}, {"member": "e⁻ + WClBr → WCl⁻ + Br", "note": "The spin–orbit shift, which is only rough for a transition metal's ions, is 0.35 eV for this value. The triplet of WClBr lies too close to its quintet to be sure of its spin.", "ωB97M-V": 2.17, "PBE0-D3(BJ)": 2.54, "r²SCAN-D4": 2.67, "B2GP-PLYP-D3(BJ)": 2.46, "CCSD(T)": 2.19}, {"member": "e⁻ + RuClBr → RuCl⁻ + Br", "ωB97M-V": 1.94, "PBE0-D3(BJ)": 2.14, "r²SCAN-D4": 2.18, "B2GP-PLYP-D3(BJ)": 1.99, "CCSD(T)": 1.92}, {"member": "e⁻ + CoClBr → CoCl⁻ + Br", "ωB97M-V": 2.15, "PBE0-D3(BJ)": 2.24, "r²SCAN-D4": 2.23, "B2GP-PLYP-D3(BJ)": 2.33, "CCSD(T)": 2.26}, {"member": "e⁻ + RhClBr → RhCl⁻ + Br", "note": "In ωB97M-V, RhCl⁻ is a mixture of spins (⟨S²⟩ is 1.00, against 0.75 for a pure doublet), and no energy is corrected for that.", "ωB97M-V": 0.94, "PBE0-D3(BJ)": 1.23, "r²SCAN-D4": 1.35, "B2GP-PLYP-D3(BJ)": 1.08, "CCSD(T)": 1.06}, {"member": "e⁻ + IrClBr → IrCl⁻ + Br", "note": "The doublet of IrCl⁻ lies too close to its quartet to be sure of its spin.", "ωB97M-V": 1.56, "PBE0-D3(BJ)": 1.68, "r²SCAN-D4": 1.74, "B2GP-PLYP-D3(BJ)": 1.55, "CCSD(T)": 1.46}, {"member": "e⁻ + NiClBr → NiCl⁻ + Br", "note": "The methods disagree on the spin of NiCl⁻: the singlet is lower in B2GP-PLYP-D3(BJ), by up to 0.49 eV. The relaxed NiCl⁻ is taken as the triplet in every method.", "ωB97M-V": 1.76, "PBE0-D3(BJ)": 1.93, "r²SCAN-D4": 2.12, "B2GP-PLYP-D3(BJ)": 2.06, "CCSD(T)": 1.95}, {"member": "e⁻ + CuClBr → CuCl⁻ + Br", "note": "The double hybrid lies 0.68 eV outside the other functionals' range for this value. Either side may be wrong, as where one determinant describes a species badly.", "ωB97M-V": 0.71, "PBE0-D3(BJ)": 0.94, "r²SCAN-D4": 1.22, "B2GP-PLYP-D3(BJ)": 0.03, "CCSD(T)": 0.67}, {"member": "e⁻ + ZnClBr → ZnCl⁻ + Br", "ωB97M-V": 1.65, "PBE0-D3(BJ)": 1.76, "r²SCAN-D4": 1.81, "B2GP-PLYP-D3(BJ)": 1.7, "CCSD(T)": 1.79}, {"member": "e⁻ + BClBr → BCl⁻ + Br", "ωB97M-V": 2.65, "PBE0-D3(BJ)": 2.9, "r²SCAN-D4": 2.96, "B2GP-PLYP-D3(BJ)": 2.82, "CCSD(T)": 2.64}, {"member": "e⁻ + AlClBr → AlCl⁻ + Br", "ωB97M-V": 2.09, "PBE0-D3(BJ)": 2.2, "r²SCAN-D4": 2.37, "B2GP-PLYP-D3(BJ)": 2.25, "CCSD(T)": 2.13}, {"member": "e⁻ + GaClBr → GaCl⁻ + Br", "ωB97M-V": 1.2, "PBE0-D3(BJ)": 1.34, "r²SCAN-D4": 1.42, "B2GP-PLYP-D3(BJ)": 1.34, "CCSD(T)": 1.23}, {"member": "e⁻ + CClBr → CCl⁻ + Br", "ωB97M-V": 1.4, "PBE0-D3(BJ)": 1.41, "r²SCAN-D4": 1.35, "B2GP-PLYP-D3(BJ)": 1.36, "CCSD(T)": 1.42}, {"member": "e⁻ + SiClBr → SiCl⁻ + Br", "ωB97M-V": 2.64, "PBE0-D3(BJ)": 2.43, "r²SCAN-D4": 2.41, "B2GP-PLYP-D3(BJ)": 2.53, "CCSD(T)": 2.46}, {"member": "e⁻ + GeClBr → GeCl⁻ + Br", "ωB97M-V": 2.16, "PBE0-D3(BJ)": 2.18, "r²SCAN-D4": 2.16, "B2GP-PLYP-D3(BJ)": 2.23, "CCSD(T)": 2.11}, {"member": "e⁻ + SnClBr → SnCl⁻ + Br", "ωB97M-V": 1.97, "PBE0-D3(BJ)": 2.02, "r²SCAN-D4": 2.01, "B2GP-PLYP-D3(BJ)": 2.09, "CCSD(T)": 1.97}, {"member": "e⁻ + NClBr → NCl⁻ + Br", "note": "In ωB97M-V the form found of NCl⁻ lies 0.07 eV above N and Cl⁻, so it's at best metastable, and a loose complex of those would be lower.", "ωB97M-V": 0.68, "PBE0-D3(BJ)": 0.91, "r²SCAN-D4": 0.97, "B2GP-PLYP-D3(BJ)": 0.74, "CCSD(T)": 0.74}, {"member": "e⁻ + AsClBr → AsCl⁻ + Br", "ωB97M-V": 1.23, "PBE0-D3(BJ)": 1.45, "r²SCAN-D4": 1.5, "B2GP-PLYP-D3(BJ)": 1.35, "CCSD(T)": 1.22}, {"member": "e⁻ + SbClBr → SbCl⁻ + Br", "ωB97M-V": 1.06, "PBE0-D3(BJ)": 1.26, "r²SCAN-D4": 1.32, "B2GP-PLYP-D3(BJ)": 1.21, "CCSD(T)": 1.09}], "agreement": {"margin": 0.05, "all methods": {"on_each_member's_sign": {"agree": 23, "disagree": 0, "too_close_to_tell": 1}, "on_each_pair's_order": {"agree": 246, "disagree": 13, "too_close_to_tell": 17}}, "PBE0-D3(BJ) against ωB97M-V": {"on_each_member's_sign": {"agree": 24, "disagree": 0}, "on_each_pair's_order": {"agree": 255, "disagree": 3, "too_close_to_tell": 18}, "mean_difference": 0.139, "mean_absolute_difference_as_percent_of_the_mean_size": 8.1, "mean_absolute_difference_in_changes_between_members_as_percent_of_their_mean_size": 15.0}, "r²SCAN-D4 against ωB97M-V": {"on_each_member's_sign": {"agree": 24, "disagree": 0}, "on_each_pair's_order": {"agree": 248, "disagree": 7, "too_close_to_tell": 21}, "mean_difference": 0.217, "mean_absolute_difference_as_percent_of_the_mean_size": 12.0, "mean_absolute_difference_in_changes_between_members_as_percent_of_their_mean_size": 21.1}, "B2GP-PLYP-D3(BJ) against ωB97M-V": {"on_each_member's_sign": {"agree": 23, "disagree": 0, "too_close_to_tell": 1}, "on_each_pair's_order": {"agree": 258, "disagree": 1, "too_close_to_tell": 17}, "mean_difference": 0.095, "mean_absolute_difference_as_percent_of_the_mean_size": 8.2, "mean_absolute_difference_in_changes_between_members_as_percent_of_their_mean_size": 17.9}, "CCSD(T) against ωB97M-V": {"on_each_member's_sign": {"agree": 24, "disagree": 0}, "on_each_pair's_order": {"agree": 258, "disagree": 1, "too_close_to_tell": 17}, "mean_difference": 0.0208, "mean_absolute_difference_as_percent_of_the_mean_size": 3.3, "mean_absolute_difference_in_changes_between_members_as_percent_of_their_mean_size": 9.7}}}]}